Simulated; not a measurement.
{"formula": "Y2HfAs3", "space_group": "I4/mmm", "property": "optical response and colour of a metal", "method": {"name": "r²SCAN", "program": "dft", "known_error": "In our tests on 21 metals, its reflectance near 633 nm missed the measured one by 4 percentage points in the median, but by 19 to 28 in copper, TiN and AuAl₂, and in an earlier test by 38 in VN."}, "notes": ["The spectrum is that of independent particles, without local fields or spin–orbit coupling. The free electrons' damping isn't calculated, but taken as 0.1 eV. The transitions between bands are smeared by 0.1 eV, and their lifetimes, which would smooth peaks and dips, are left out.", "A reflectance is a flat surface's at normal incidence, and the colour is that of its mirror reflection in daylight. They and ε are means over polarisations. The film is free-standing and has that mean ε, and the sunlight is AM1.5G. The sphere is far smaller than the wavelength, and a value for a range is a mean over photon energy.", "The lowest plasmon is taken as the first energy at which ε₁ rises through zero with an ε₂ under 2, or under 5 if that zero is sharp. The strongest peak of energy loss can lie far higher. Over 8 eV ε₁ often grazes zero, so the plasmon can be many eV wide, and another zero could have counted. Its energy hasn't been tested against measurement."], "structure": {"cell": {"a": 4.013, "c": 16.936}, "sites": [["Y", "4e", 0, 0, 0.3328], ["Hf", "2a", 0, 0, 0], ["As", "2b", 0, 0, 0.5], ["As", "4e", 0, 0, 0.1607]], "relaxed_in": "r²SCAN", "starting_structure": "a calculated one from the Alexandria database"}, "values": {"unscreened_plasma_energy_of_free_electrons_eV": 4.3, "polarisation_of_plasmon_and_onset": "none, as they are those of the mean ε", "lowest_plasmon_eV": 17.39, "interband_onset_eV": null, "reflectance_percent": {"450 nm": 38, "550 nm": 34, "633 nm": 33, "650 nm": 33}, "permittivity_at_633_nm": {"ε1": 7.4, "ε2": 8.1}, "interband_ε2": {"0.5 eV": 5.2, "0.75 eV": 2.9, "1 eV": 3.9, "1.25 eV": 5.7, "1.5 eV": 7.1, "2 eV": 7.9, "3 eV": 11, "5 eV": 9.6}, "colour_CIELAB": {"L*": 65, "a*": 0, "b*": -4, "C*": 4}, "sunlight_absorbed_by_an_opaque_piece_percent": 59, "daylight_through_a_10_nm_film_percent": 43, "width_of_hyperbolic_range_eV": 0.0, "absorption_of_a_small_sphere_in_water_um2_per_um3": {"400 to 700 nm": 11, "700 to 1350 nm": 11}, "mean_interband_ε2_from_800_to_2500_nm": 4.8}, "ground_state": {"method": "r²SCAN", "program": "dft", "energy_above_hull_meV_per_atom": 51, "magnetic_order": "none"}, "notes_on_the_results": {"notes": ["The mean ε₁ first rises through zero at 1.11 eV, but with an ε₂ of 6.2 that is too damped to count as a plasmon. The lowest zero that is sharp, or has little loss, is the plasmon at 17.39 eV.", "Up to 8 eV, the mean ε₂ of the transitions between bands has a local peak of 12 at 3.4 eV. It is already over 1 at 0.3 eV, the lowest energy that is looked at, so no onset is given. A clear window, in which it stays under 1 just above the plasmon, is looked for only where the plasmon lies under 5 eV.", "Between 0.5 and 5 eV, a small sphere of it in water absorbs with its most prominent peak at 0.99 eV, where its cross-section for each volume is 18 μm² per μm³ and ε is −2.9 + 5.4i for the polarisation that absorbs most. By 5 eV that cross-section has risen further, to 45. The sphere's plasmon needs ε₁ near −3.5 and a small ε₂.", "From 5.94 eV to 6.33 eV, ε₁ is negative for one polarisation and positive for another, and that is the widest of several such stretches. But to count as hyperbolic it has to be larger in size than ε₂ in both, and no such range is 0.05 eV wide. Within that stretch it comes nearest at 6.20 eV, where ε is −1.4 + 8.2i across c and 1.5 + 8.4i along c."]}, "run_times": {"this_property": ["r²SCAN single point with independent-particle optics (6 atoms, 512 k-points, 102 bands, k·p interpolation between the k-points): 2.0 min on 4 vCPUs (Intel Xeon)."]}}